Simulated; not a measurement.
{"formula": "Sr3Mn2MoO9", "space_group": "P-3m1", "property": "relaxed structure and formation energy", "method": {"name": "r²SCAN+U (U = 1.7 eV on Mn and 2.7 eV on Mo)", "program": "dft", "known_error": "On oxides and halides with a U in our tests, it missed measured formation enthalpies by 0.03 eV per atom and volumes by 1% on average. Its competing phases and elements may have used any of our builds. Put on one zero, their energies agreed within 0.13 meV per atom in nine of ten, but about one magnetic run in fifty ended in another state."}, "notes": ["A learned potential took the relaxation's first steps, and DFT finished it. No distortion of lower symmetry was looked for, except any that an order of spins or orbitals brings, so the crystal may be unstable against one.", "The hull is built from a list of measured and predicted phases of these elements, in the same method. Most of those were relaxed by a learned potential and then loosely by DFT, which in a few left the potential's cell as it was.", "The energies of the metals with a U, and of O₂, F₂ and Cl₂, each have a shift that is fitted to measured formation enthalpies.", "The states at the Fermi level are averaged over about 0.1 eV.", "A label such as Sr1 counts that element's sites, in the structure's order.", "The formation energy is relative to fcc Sr (ferromagnetic in r²SCAN, unlike the real metal; the moments lower that metal by about 8 meV per Sr atom), Mn's fitted energy, Mo's fitted energy and O₂'s fitted energy.", "Our list of phases has no other structure of this formula, so none was compared.", "r²SCAN+U can choose the wrong magnetic order, or give one to a crystal that really has none."], "caution": "Some of these results are doubtful; see the notes after them.", "structure": {"cell": {"a": 5.556, "c": 6.843}, "sites": [["Sr", "1a", 0, 0, 0], ["Sr", "2d", "1/3", "2/3", 0.3154], ["Mn", "2d", "1/3", "2/3", 0.8415], ["Mo", "1b", 0, 0, 0.5], ["O", "3e", 0.5, 0, 0], ["O", "6i", 0.1621, 0.8379, 0.6606]], "relaxed_in": "r²SCAN+U (U = 1.7 eV on Mn and 2.7 eV on Mo)", "before_relaxation": {"source": "a calculated one from the Alexandria database", "space_group": "P-3m1", "cell": {"a": 5.635, "c": 6.941}, "sites": [["Sr", "1a", 0, 0, 0], ["Sr", "2d", "1/3", "2/3", 0.3133], ["Mn", "2d", "1/3", "2/3", 0.841], ["Mo", "1b", 0, 0, 0.5], ["O", "3e", 0.5, 0, 0], ["O", "6i", 0.1624, 0.8376, 0.6611]]}}, "values": {"formation_energy_eV_per_atom": -2.629, "energy_above_hull_meV_per_atom": 9, "band_gap_eV": 0.0, "states_at_fermi_level_per_eV_per_atom": 0.03, "unenhanced_sommerfeld_coefficient_mJ_per_K2_per_mol_of_atoms": 0.07, "density_g_per_cm3": 5.56, "volume_Å3_per_atom": 12.2, "magnetic_order": "ferromagnetic", "kind_of_order_is_decided_in_this_method": false, "net_moment_μB_per_formula_unit": 8.0, "dimensions_of_bonding": 3, "is_polar": false, "nearest_neighbours_Å": {"Mo–O": 1.91, "Mn–O": 1.94, "Sr–O": 2.69}, "neighbours": {"Sr1": "12 O (6 at 2.78 and 6 at 2.80 Å) [SrO₁₂ cuboctahedron]", "Sr2": "12 O (3 at 2.69, 6 at 2.78 and 3 at 2.88 Å) [SrO₁₂ cuboctahedron]", "Mn": "6 O (3 at 1.94 and 3 at 2.06 Å) [MnO₆ octahedron]", "Mo": "6 O at 1.91 Å [MoO₆ octahedron]", "O1": "2 Mn at 1.94 Å (180° apart) and 4 Sr (2 at 2.69 and 2 at 2.78 Å)", "O2": "1 Mo at 1.91 Å, 1 Mn at 2.06 Å (Mo–O–Mn 178°) and 4 Sr (2 at 2.78, 1 at 2.80 and 1 at 2.88 Å)"}, "shortest_distances_of_other_pairs_Å": {"Sr–Mn": 3.24, "Sr–Mo": 3.42, "Sr–Sr": 3.87, "Mn–Mn": 3.87, "Mn–Mo": 3.97}, "lowest_mixture_of_other_formulas": [{"formula": "Sr2Mn2O5", "space_group": "Pbam", "share_of_atoms": 0.6, "formation_energy_eV_per_atom": -2.611, "structure_is_from": "the Materials Project"}, {"formula": "SrMoO4", "space_group": "I4_1/a", "share_of_atoms": 0.4, "formation_energy_eV_per_atom": -2.678, "structure_is_from": "the Materials Project"}], "energy_above_that_mixture_meV_per_atom": 9}, "notes_on_the_results": {"notes": ["Through its 12 O, Sr1 shares faces with 6 Sr, 6 Mn and 2 Mo, and corners with 12 Sr. Through its 12 O, Sr2 shares faces with 6 Sr, 5 Mn and 3 Mo, and corners with 12 Sr. Through its 6 O, Mn shares faces with 8 Sr, and corners with 3 Mn (Mn–O–Mn 180°) and 3 Mo. Through its 6 O, Mo shares faces with 8 Sr, and corners with 6 Mn.", "The Mn ions lie on a symmetry axis and, by a rough count from the net moment, may have their d level partly filled, and no run started from a Jahn–Teller distortion that alternates from ion to ion. So r²SCAN+U could have missed a gap that needs such a distortion, or an order of the orbitals or charges.", "Occupations of the d shells' natural orbitals, out of 1 for each spin, with U = 1.7 eV on Mn and 2.7 eV on Mo: Mn, majority 0.99 × 3, 0.76 × 2 and minority 0.18 × 2, 0.08 × 3; Mo, majority 0.43 × 2, 0.40, 0.39 × 2 and minority 0.41 × 2, 0.38, 0.37 × 2.", "The electrons with a U may settle in several states, and this is the lowest that a search found in this cell.", "It has no gap, as the valence and conduction bands overlap, by at least 0.42 eV.", "The crystal comes out as a metal with its U, which suits insulators: a U favours moments, and an order of charges or orbitals that would open a gap can be missed."]}, "run_times": {"relaxation_and_ground_state": ["The learned potential PET-OMat, first guess at the structure, which DFT may not use (15 atoms): 7 s on 4 vCPUs (AMD EPYC).", "r²SCAN+U single point, 13 runs (15 atoms, spin-polarised): from 8 s (36 k-points, light settings) to 37 s (4×4×4 k-mesh) on 4 vCPUs (AMD EPYC), summing to 4.5 min.", "r²SCAN+U single point, 10 runs (spin-polarised): from 11 s (30 atoms, 72 k-points, light settings) to 2.0 min (60 atoms, 96 k-points, light settings) on 16 vCPUs (AMD EPYC), summing to 4.3 min.", "r²SCAN+U search for the lowest filling of the orbitals, 2 runs (15 atoms, 18 k-points, spin-polarised, light settings): 7 to 29 s each on 4 vCPUs (AMD EPYC).", "r²SCAN+U relaxation (15 atoms, 288 k-points, spin-polarised, 6 steps): 24 s on 16 vCPUs (AMD EPYC).", "r²SCAN+U single point (15 atoms, 144 k-points, spin-polarised, light settings): 53 s on 4 vCPUs (AMD EPYC).", "r²SCAN+U relaxation (15 atoms, 135 k-points, spin-polarised, 10 steps): 1.9 min on 16 vCPUs (AMD EPYC).", "r²SCAN+U single point with band energies, 4 runs (15 atoms, 486 k-points, spin-polarised): from 13 s (bands at 6 k-points) to 42 s (bands at 396 k-points) on 16 vCPUs (AMD EPYC), summing to 1.7 min.", "Together these used 2.6 vCPU-hours."]}}